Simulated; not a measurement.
{"fragment": "Al(CH3)2", "formula": "AlC2H6", "covered_by": "chd*, 3 in the cell, or 1.9 a nm²", "abbreviations": {"chd": "1,3-cyclohexadiene, C6H8"}, "face": "RuAl(100)", "about": "Part of a network of reactions for the thermal atomic layer deposition of RuAl on itself. The slab was cut from the crystal at rev-vdW-DF2's lattice (a = 2.993 Å), and is 8.8 Å thick, with its lowest 57% of atoms held and Al outermost. In rev-vdW-DF2 it had the lowest surface energy of 8 endings of 5 low-index faces that aren't polar, each in its smallest cell, at chemical potentials midway between those of the film's equilibria with its two neighbouring solids. In rev-vdW-DF2's tests of this slab with Cl, CO and an adatom, a finer k-mesh than the energies' moved an energy of adsorption by up to 0.02 eV (0.9%), a wider cell (where the site was the same) by 0.02 eV (0.9%), and more held layers by 0.02 eV (1.2%), where the percentages are of those energies' mean size.", "method": "Plane-wave PAW DFT in our DFT code. rev-vdW-DF2 made the structures and vibrations, from starts that learned potentials proposed, and r²SCAN+rVV10, optB88-vdW and RPBE are single points on those structures. optB88-vdW is close kin to rev-vdW-DF2, so their agreement shows little. RPBE has no dispersion, so it binds large fragments too weakly, to the slab and to each other. A star marks what is adsorbed. Energies are electronic, with no zero-point energy unless they say so. PET-MAD ran with D3 dispersion. The slab is Al72Ru54, with its lowest 72 atoms held, in a cell of 1.61 nm² by 25 Å, with a dipole correction. Its k-mesh is 2×2 shifted for structures and 3×3 for energies, which are extrapolated from a Gaussian smearing of 0.2 eV. Each energy had a search for lower electronic states. rev-vdW-DF2's also tested for a magnet, and the other methods have spin only where it found one. In a bond or a structure the slab's atoms are marked (s) and the layer's (l), and z is from the slab's highest atom under the layer alone. Atoms count as bonded within 1.22 times the sum of their covalent radii plus 0.1 Å, and hollows of different stacking aren't told apart. Wavenumbers are with the slab held still, so by the reduced mass the stretch of a bond to one of its atoms is too low, by up to about half where that atom is much the lighter. The layer is held still too, so the stretch of a heavy atom's bond to one of its light atoms can be several times too low. The layer's copies are spectators, and whatever the equation names is added to them. Every structure has that same count, which stay whole on the slab but are arranged anew, and its energy is taken against the layer alone, as its own search arranged it, which needn't be the lowest way. What is added can squeeze the spectators into the rest of a small cell, which can cost more than on a wide face at this coverage. Only a metal atom that is added, bare or in a complex, may bond to spectators, and not if one of its ligands is their like. Any other bond to one counts as another species, and so as another step. Whether such a layer would form, or last at a process's temperature, isn't tested here.", "the_layer_alone_in_rev-vdW-DF2": {"copies_by_their_bonds": {"C to 1 Al (×4)": 2, "C to 1 Al (×3)": 1}}, "known_errors": ["Against 9 binding energies of H, O and small molecules on Ru, Rh and Ir, derived from measurements, the mean absolute error was 0.33 eV (29% of the mean size) in rev-vdW-DF2, 0.49 (43%) in r²SCAN+rVV10, 0.33 (29%) in optB88-vdW and 0.29 (25%) in RPBE. In rev-vdW-DF2, all of them were too strong. RPBE's error is mostly that of NH₃ and two alkanes, which it binds too weakly or not at all. In rev-vdW-DF2, 7 differences between them of over 0.2 eV (0.61 on average) were 25% off, and 100% had the right sign. So rev-vdW-DF2 missed our pass mark (0.2 eV and 25%, with differences under 50% off and 85% right in sign). Trends between faces are barely tested. No measured case had a halogen, a precursor or a large ligand, or was on Mo or a compound.", "In all 26 whole reactions that were checked against tabulated enthalpies (of metal halides, carbonyls and RuO₄), all four methods put the way from the gaseous precursor to the film too far uphill, by a mean 1.6 to 1.9 eV a molecule (47% to 57% of the mean size). Their spread doesn't show this error, and how it's shared among the steps is unknown.", "That check is of clean faces. Among spectators only two values were checked, water's binding among O on Ru and CO's barrier to burning among O on Rh (with 0.44 of a layer, against the measured 0.5), and the mean absolute error was 0.18 eV (20% of the mean size) in rev-vdW-DF2, 0.33 (37%) in r²SCAN+rVV10, 0.18 (21%) in optB88-vdW and 0.27 (30%) in RPBE. These are too few for a pass.", "A lower arrangement may exist. A fragment that is no step's reactant has seldom had such a start.", "Of 161 random states and tops on covered faces, a search twice as long from another seed found one lower by over 0.1 eV for 29 (18%), by 1.12 eV at most, and only a higher one for 25. It found one for 1 of the 2 that had none.", "In 14 random cases with no spin in the narrower cells, VASP's r²SCAN+rVV10 gave the saddles' heights over their two ends within 0.008 eV of this program's on average (1.0% of their mean size), and 0.04 eV at worst."], "search": "The learned potential PET-MAD relaxed 68 starts, and then 32 changes to the lowest. Another learned potential relaxed the lowest again. DFT relaxed 4 of the proposed structures.", "reaction": "Al(solid) + 2 CH4(g) → Al(CH3)2* + H2(g)", "its_energy_eV": {"covered": {"rev-vdW-DF2": 0.59, "r²SCAN+rVV10": 0.5, "optB88-vdW": 0.43, "RPBE": 1.61, "range": "1.18 eV, 151% of their mean size (0.16 eV without RPBE)", "signs": "agree"}, "clean": {"rev-vdW-DF2": 0.85, "r²SCAN+rVV10": 0.88, "optB88-vdW": 0.69, "RPBE": 1.46}}, "rise_from_the_clean_face_eV": {"rev-vdW-DF2": -0.26, "r²SCAN+rVV10": -0.38, "optB88-vdW": -0.26, "RPBE": 0.16, "range": "0.54 eV, 204% of their mean size (0.12 eV without RPBE)", "signs": "differ, but only by RPBE's"}, "in_rev-vdW-DF2": {"bonded": "Al to 4 Al and 1 Ru; C to 1 Al", "bonded_on_the_clean_face": "Al to 4 Al and 1 Ru; C to 1 Al", "bonds_to_the_slab_Å": {"Al1–Ru(s)": [2.53], "Al1–Al(s)": [2.61, 2.65, 2.96, 2.99], "C6–Al(s)": [2.37]}, "own_bonds_Å": {"Al1–C2": 1.99, "C2–H3": 1.1, "C2–H4": 1.1, "C2–H5": 1.1, "Al1–C6": 2.1, "C6–H7": 1.11, "C6–H8": 1.1, "C6–H9": 1.1}, "bader_charge_e": 0.46, "bader_charges_e": {"Al1": 2.03, "C2": -0.69, "H3": -0.01, "H4": -0.0, "H5": -0.03, "C6": -0.82, "H7": -0.02, "H8": 0.01, "H9": 0.01}, "work_function_eV": {"the_layer_alone": 3.58, "with_it": 3.51}, "wavenumbers_cm-1": "84 117 148 167 189 192 214 236 280 463 547 601 617 633 667 1179 1214 1373 1387 1393 1397 2891 2921 2939 2981 2987 2989", "to_the_nearest_spectators_Å": ["H3–H(l) 2.19", "H5–H(l) 2.27", "Al1–C(l) 2.64"], "structure_Å": "Al1 0.00 0.00 1.41; C2 -1.18 -0.41 2.95; H3 -1.12 -1.48 3.22; H4 -0.88 0.16 3.85; H5 -2.25 -0.18 2.78; C6 1.90 -0.40 2.20; H7 2.95 -0.48 1.84; H8 1.96 0.31 3.03; H9 1.69 -1.41 2.61; Ru(s) -0.20 -0.11 -1.11; Al(s) -0.23 2.21 -0.04; Al(s) 2.08 -0.15 -0.16; Al(s) -2.47 -0.17 -0.27; Al(s) -0.25 -2.40 -0.30; H(l) -2.01 -3.23 2.24; H(l) -4.32 0.62 2.30; C(l) 0.15 2.55 2.06"}, "notes": ["Some of the clean face's values are from a cell of another width."], "doubts": ["Some of these results are doubtful; see the notes after them."], "notes_on_the_results": {"doubts": ["Al(CH3)2* had the program's warning on its electronic state: density in vacuum."]}, "run_times": ["a search for a fragment's layers with the learned potential PET-MAD (252 atoms): 9,763 s on 16 vCPUs (AMD EPYC).", "anneals by molecular dynamics, and relaxations with a learned potential, and not DFT (168 atoms): 52 s on one shared H100.", "relaxations with a learned potential, and not DFT, 2 runs (168 to 177 atoms): 2 s each on one shared H100.", "rev-vdW-DF2 relaxation of a slab in our DFT code, 8 runs (168 to 177 atoms): 169 to 961 s each on 16 vCPUs (AMD EPYC, Intel Xeon).", "rev-vdW-DF2 single point on a slab in our DFT code, with a search for lower electronic states, 4 runs (168 to 177 atoms): 141 to 428 s each on 16 vCPUs (AMD EPYC, Intel Xeon).", "a search for a fragment's poses with the learned potential PET-MAD (135 atoms): 609 s on 16 vCPUs (Intel Xeon).", "a search for a fragment's poses among spectators with the learned potential PET-MAD (177 atoms): 724 s on 16 vCPUs (AMD EPYC).", "r²SCAN+rVV10 single point on a slab in our DFT code, with a search for lower electronic states, 2 runs (168 to 177 atoms): 221 to 236 s each on 16 vCPUs (AMD EPYC).", "optB88-vdW single point on a slab in our DFT code, with a search for lower electronic states, 2 runs (168 to 177 atoms): 227 to 299 s each on 16 vCPUs (Intel Xeon).", "RPBE single point on a slab in our DFT code, with a search for lower electronic states, 2 runs (168 to 177 atoms): 82 to 90 s each on 16 vCPUs (AMD EPYC, Intel Xeon).", "rev-vdW-DF2 force constants of an adsorbate by finite differences in our DFT code, 2 runs (177 atoms): 1,027 to 1,099 s each on 16 vCPUs (Intel Xeon)."]}